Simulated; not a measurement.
{"formula": "Ti2RuPd", "space_group": "P4/mmm", "property": "Bader charges", "method": {"name": "r²SCAN, with Bader's analysis of the density", "program": "our DFT code", "known_error": "In our tests on over 100 crystals, our DFT code's and VASP's mean charges of an element differed by 0.01 e in the median, and by about 0.3 e at most, in perchlorates, where our DFT code's match a calculation with all the electrons."}, "notes": ["A Bader charge is not an oxidation state: in a salt it's usually smaller, and in an alloy it also counts how the atoms share the space.", "Our own script averages the atoms' charges, and gives any maximum of the density on a bond between two like atoms of a non-metal or metalloid to those atoms.", "Electrons between the atoms, as in an electride, count as an atom's unless the density has a maximum there."], "values": {"mean_charges_e": {"Ti": 1.43, "Ru": -1.49, "Pd": -1.37}, "mean_basin_volumes_Å3": {"Ti": 9.7, "Ru": 20.9, "Pd": 19.6}}, "structure": {"cell": {"a": 4.382, "c": 3.121}, "sites": [["Ti", "2e", 0, 0.5, 0.5], ["Ru", "1a", 0, 0, 0], ["Pd", "1c", 0.5, 0.5, 0]], "relaxed_in": "r²SCAN", "starting_structure": "a calculated one from the Alexandria database"}, "ground_state": {"method": "r²SCAN", "program": "our DFT code", "energy_above_hull_meV_per_atom": 92, "magnetic_order": "none"}, "run_times": {"this_property": ["Our DFT code, r²SCAN single point with Bader charges (4 atoms, 3,388 k-points): 28 s on 4 vCPUs (Intel Xeon)."]}}